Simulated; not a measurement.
{"formula": "Cr2CoIr5", "space_group": "Amm2", "property": "magnetic ground state among collinear orders", "method": {"name": "r²SCAN", "program": "dft", "known_error": "On metals of V to Ni other than oxides and halides in our tests, it told rightly whether a magnet has a net moment or is an antiferromagnet in 82 of 96, made strong magnets' net moments 14% too large on average, and gave moments to 13 of 22 that have no magnetic order. Its competing phases and elements may have used any of our builds. Put on one zero, their energies agreed within 0.13 meV per atom in nine of ten, but about one magnetic run in fifty ended in another state."}, "notes": ["The moments are spins alone, and a site's is that within a sphere whose radius is about 0.4 of its atom's shortest bond.", "A label such as Cr1 counts that element's sites, in the structure's order.", "The values with spin–orbit coupling rest on a further run, with no atom moved and the spins started along c. All the others leave it out.", "The polarisation is averaged over about 0.1 eV.", "Moments that are too large can reverse the polarisation's sign, as they do in iron.", "r²SCAN puts the magnetic metals Cr, Fe and Co too low in energy beside many of their compounds, so one that has been made can seem unstable, most of all where that element is among its competing phases.", "In our tests r²SCAN made most magnetic metals' net moments too large, a few by over half. A weak moment can be several times too large, and even a large one may not be real."], "caution": "Some of these results are doubtful; see the notes after them.", "values": {"magnetic_order": "ferrimagnetic", "kind_of_order_is_decided_in_this_method": true, "net_moment_μB_per_formula_unit": 0.8, "magnetisation_T": 0.087, "site_moments_μB": {"Cr1": 2.23, "Cr2": 2.3, "Co": -1.94, "Ir1": -0.35, "Ir2": -0.41, "Ir3": -0.41}, "spin_polarisation_at_fermi_level_percent": 27, "with_spin_orbit": {"sizes_of_spin_moments_μB": {"Cr": 2.26, "Co": 1.92, "Ir": 0.39}, "net_spin_moment_μB_per_formula_unit": 0.84}, "without_it_on_the_same_k_points": {"sizes_of_spin_moments_μB": {"Cr": 2.26, "Co": 1.94, "Ir": 0.4}, "net_spin_moment_μB_per_formula_unit": 0.77}, "list_of_orders": [{"order": "the ground state's order (spins opposed in all of the Co–Cr2 pairs at 2.64 Å, all of the Co–Cr1 pairs at 2.71 Å and none of the Cr1–Cr2 pairs at 3.74 Å)", "energy_meV_per_magnetic_atom": 0}, {"order": "spins opposed in all of the Co–Cr2 pairs at 2.64 Å, all of the Co–Cr1 pairs at 2.71 Å and all of the Cr1–Cr2 pairs at 3.74 Å", "energy_meV_per_magnetic_atom": 72}, {"order": "spins opposed in half of the Co–Cr2 pairs at 2.64 Å, none of the Co–Cr1 pairs at 2.71 Å and half of the Cr1–Cr2 pairs at 3.74 Å", "energy_meV_per_magnetic_atom": 75}]}, "structure": {"cell": {"a": 4.281, "b": 5.412, "c": 9.265}, "sites": [["Cr", "2a", 0, 0, 0], ["Cr", "2b", 0.5, 0, 0.3311], ["Co", "2a", 0, 0, 0.4985], ["Ir", "2b", 0.5, 0, 0.8321], ["Ir", "4d", 0, 0.2487, 0.2513], ["Ir", "4e", 0.5, 0.2467, 0.5783]], "relaxed_in": "r²SCAN", "starting_structure": "a calculated one from the Open Quantum Materials Database"}, "ground_state": {"method": "r²SCAN", "program": "dft", "energy_above_hull_meV_per_atom": 56}, "notes_on_the_results": {"notes": ["By their coarse meshes of k-points, the list's energies can be several meV off.", "Spins are opposed in all of the Co–Cr2 pairs at 2.64 Å and in all of the Co–Cr1 pairs at 2.71 Å.", "This is the lowest state found from 20 collinear starts. The list's distances and energies, per Cr or Co atom, are from rougher runs with fewer k-points, on the structure relaxed from parallel spins. Some spins of a parallel start turned over by themselves, so there is no relaxed parallel state to compare with. The list leaves out further states, from +76 up."]}}